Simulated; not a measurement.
{"formula": "Ca2CeHfAs4", "space_group": "P2/m", "property": "refractive index and optical absorption", "method": {"name": "r²SCAN by independent particles, moved to HSE06's gap, without excitons, local fields, phonons or spin–orbit coupling", "program": "dft", "known_error": "In our tests on 54 crystals with direct gaps over 1.2 eV, it missed the refractive index measured below the gap by 3% on average, while Abbe numbers were about a quarter too high, and absorption near the edge was often only half the measured."}, "notes": ["r²SCAN misplaces the f levels of Ce, so the transitions from or to them are unreliable.", "The onsets share the error of HSE06's gap. In our three tests on gaps that end in an empty f level, HSE06 without spin–orbit coupling lay 0 to 1.1 eV above the measured optical gap.", "The remaining notes are on the crystal's structure and ground state.", "r²SCAN leaves the 4f electron of trivalent Ce at the Fermi level, which can make an insulator a metal. A partly filled 4f shell has several states in r²SCAN, and a calculation can end in one that is up to 0.1 eV per atom above the lowest."], "caution": "The crystal's structure or ground state is in some doubt; see the notes after the results.", "values": {"refractive_index_at_long_wavelengths": 4.2, "electronic_permittivity": 17.6, "refractive_index_at_589_nm": 3.25, "refractive_index_at_589_nm_by_polarisation": {"along a": 3.14, "along b": 3.37, "perpendicular to the ab plane": 3.34}, "birefringence_at_long_wavelengths": 0.634, "birefringence_at_589_nm": 0.227, "abbe_number": null, "onset_of_direct_absorption_at_1_per_μm_eV": 0.71, "onset_above_band_gap_eV": 0.34, "onset_of_direct_absorption_at_10_per_μm_eV": 1.07, "direct_absorption_at_589_nm_per_μm": 46, "efficiency_of_an_ideal_solar_cell_0.5_μm_thick_by_direct_absorption_percent": 7.2}, "structure": {"cell": {"a": 7.088, "b": 4.094, "c": 7.191, "beta": 109.01}, "sites": [["Ca", "1a", 0, 0, 0], ["Ca", "1e", 0.5, 0.5, 0], ["Ce", "1f", 0, 0.5, 0.5], ["Hf", "1g", 0.5, 0, 0.5], ["As", "2m", 0.2574, 0, 0.7309], ["As", "2n", 0.2699, 0.5, 0.2747]], "relaxed_in": "r²SCAN", "starting_structure": "a calculated one from the Alexandria database"}, "ground_state": {"method": "r²SCAN", "program": "dft", "energy_above_hull_meV_per_atom": 18, "magnetic_order": "none"}, "notes_on_the_results": {"notes": ["Every transition is moved up by 0.01 eV, which makes the least direct gap 0.37 eV, as in HSE06. That is also its band gap.", "The transition across r²SCAN's least direct gap, at Γ, is weak: its Kane energy 2|p|²/m is 0.28 eV, as a mean over polarisations. That is summed over the 2 transitions within about 0.03 eV of the lowest. The first transition at that point whose mean Kane energy is 1 eV or more lies 0.76 eV higher.", "Direct absorption that is under 1 per μm, but can still matter in a thick piece, begins at the least direct gap of 0.37 eV.", "Some polarisation reaches 1 per μm at 0.51 eV, and at 0.87 eV all of them do, a spread of 0.36 eV. The first polarisation lies along b and the last at 13° from c, 90° apart.", "Up to 7 eV, the mean ε₂, smoothed by 0.1 eV, has peaks of 21 at 1.5 eV and 10 at 5.3 eV.", "Light of 589 nm lies above the direct gap, so the index there is the real part of a complex one, which we haven't tested and which can change fast with the wavelength. The mean index doesn't rise from 656 nm to 486, where it is 3.40 and 2.58, so it has no Abbe number.", "Sunlight (AM1.5G) offers 67.3 mA/cm² above the band gap of 0.37 eV, of which a film 500 nm thick on a mirror, with no reflection at its front, absorbs 61.3. With only the radiative loss of a perfect absorber with that gap, a film's efficiency would be 7.2%.", "The remaining notes are on the crystal's structure and ground state.", "In r²SCAN, a gap as narrow as this crystal's is often half the real one, or less.", "Its Ce comes out tetravalent, with no moment, which is doubtful in a compound without N, O, F or Cl: in our tests Ce was trivalent in all 30 such compounds that had a gap and a measured structure, though most of their formulas ask for that. So the real crystal, if it exists, may have moments on Ce, and then a narrower gap or none, whatever the method's usual error."]}, "run_times": {"this_property": ["HSE06 single point with band energies (8 atoms, 80 k-points, bands at 6 k-points): 2.6 min on 16 vCPUs (Intel Xeon).", "r²SCAN single point with independent-particle optics (8 atoms, 168 k-points, 84-point k-mesh for the optics, 123 bands, k·p interpolation between the k-points): 2.6 min on 4 vCPUs (Intel Xeon).", "r²SCAN single point with independent-particle optics (8 atoms, 168 k-points, 1 k-point for the optics, 38 empty bands): 82 s on 4 vCPUs (Intel Xeon).", "Together these used 58 vCPU-minutes."]}}